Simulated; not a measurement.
{"formula": "CaMgSi", "space_group": "Pnma", "property": "sound speeds, the Debye temperature, and rough estimates of the thermal conductivity", "method": {"name": "Christoffel's equation for sound, starting from the crystal as relaxed in vdW-DF3-opt2", "program": "VASP 6.6.1", "run_in": "vdW-DF3-opt2", "by_quantity": ["Debye temperature, longitudinal speed of sound, transverse speed of sound: vdW-DF3-opt2, from the elastic constants"], "in_general": "The elastic constants, from strained cells in the ground state's own method, give the speeds and the Debye temperature. Cahill's model gives the conductivity of a glass, and Slack's formula a rough one for the crystal, with no scattering calculated and the anharmonicity guessed from Poisson's ratio. In our test on 51 measured crystals, with r²SCAN's elastic constants, Slack's was typically off by a factor of 2.6, either way. The ground state's own program gives the stresses. Our own scripts fit the elastic constants to them, and apply the published formulas."}, "structure": {"cell": {"a": 7.402, "b": 4.401, "c": 8.247}, "sites": [["Ca", "4c", 0.0192, 0.25, 0.1809], ["Mg", "4c", 0.1449, 0.25, 0.5635], ["Si", "4c", 0.2689, 0.25, 0.8845]], "relaxed_in": "vdW-DF3-opt2", "starting_structure": "a measured one from the Crystallography Open Database"}, "values": {"longitudinal_sound_speed_of_a_polycrystal_in_km/s": 6.91, "shear_sound_speed_of_a_polycrystal_in_km/s": 4.29, "Debye_mean_of_the_sound_speeds_in_km/s": 4.72, "highest_sound_speed_in_any_direction_in_km/s": 7.3, "lowest_sound_speed_in_any_direction_in_km/s": 3.8, "acoustic_impedance_of_a_polycrystal_in_MRayl": 15.8, "Debye_temperature_from_the_elastic_constants_in_K": 499, "least_lattice_thermal_conductivity_at_300_K_by_Cahill's_model_in_W/(m_K)": 0.93, "lattice_thermal_conductivity_at_300_K_by_Slack's_formula_in_W/(m_K)": null}, "notes_on_the_results": {"notes": ["Sound, from the elastic constants by VASP's vdW-DF3-opt2: in a polycrystal 6.91 km/s lengthwise and 4.29 in shear, from a bulk modulus of 52.9 GPa, a shear modulus of 42.1 GPa and a density of 2.29 g/cm³. Its acoustic impedance is 15.8 MRayl.", "The three waves' speeds in km/s are 6.88, 4.42 and 4.20 along a; 7.06, 4.69 and 4.42 along b; 6.37, 4.69 and 4.20 along c. Over all directions they range from 3.80 to 7.30.", "Debye temperature: 499 K, from a mean speed of 4.72 km/s, which is over the single crystal's directions and weights the slowest waves most.", "Cahill's model gives 0.93 W/(m K) at 300 K for the conductivity that its lattice would have as a glass, which is roughly the least that it could have.", "In vdW-DF3-opt2 it is a metal, whose electrons carry and scatter heat, so Slack's estimate is left out."]}, "run_times": {"this_calculation": ["The learned potential PET-OMat, finite-difference Hessian to precondition DFT's relaxation, 6 runs (12 atoms): 8 to 9 s each on 4 vCPUs (Intel Xeon), summing to 52 s.", "VASP, vdW-DF3-opt2 relaxation in a fixed cell for the elastic constants, 6 runs (12 atoms, 728 k-points, 3 steps): 21 to 25 min each on 16 vCPUs (AMD EPYC), summing to 2.3 h.", "Together these used 36 vCPU-hours."]}}